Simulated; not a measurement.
{"formula": "K3LiP2O7", "space_group": "C222_1", "property": "large polarons", "method": {"name": "r²SCAN, by Fröhlich's model and Feynman's solution of it, from the band masses, the Born charges and the vibrations at Γ", "program": "dft", "known_error": "In our tests on six simple semiconductors and halides, the electrons' coupling lay within 20% of the value that follows from measurements in five (listed by Devreese, arXiv:cond-mat/0004497) and was half of it in CuCl (whose measured phonon we took from memory), and holes, edges of d or f bands and compounds of Pb, Bi or Po weren't tested."}, "notes": ["Masses are in electron masses, at the polar phonons' energy from each band edge, and α is the Fröhlich coupling. The model leaves out short-range forces, which can trap a carrier whatever its α.", "Here k is in the reciprocal vectors of the cell that is given.", "The remaining notes are on the crystal's structure and ground state.", "The gap in r²SCAN is typically 20 to 30% too narrow, by our tests."], "values": {"electron_frohlich_coupling": 3.65, "electron_polaron_binding_meV": 172, "electron_polaron_mass_m_e": 1.2, "hole_frohlich_coupling": 15.1, "hole_polaron_binding_meV": null, "hole_polaron_mass_m_e": null, "mean_longitudinal_polar_phonon_meV": 45}, "structure": {"cell": {"a": 6.051, "b": 9.304, "c": 13.319}, "sites": [["K", "4a", 0.1345, 0, 0], ["K", "8c", 0.1201, 0.3437, 0.1234], ["Li", "4b", 0, 0.9892, 0.25], ["P", "8c", 0.134, 0.3078, 0.8447], ["O", "4b", 0, 0.6223, 0.25], ["O", "8c", 0.0192, 0.3235, 0.5659], ["O", "8c", 0.1577, 0.1001, 0.3523], ["O", "8c", 0.1865, 0.1521, 0.8187]], "relaxed_in": "r²SCAN", "starting_structure": "a calculated one from the Materials Project"}, "ground_state": {"method": "r²SCAN", "program": "dft", "energy_above_hull_meV_per_atom": 0, "magnetic_order": "none"}, "notes_on_the_results": {"notes": ["ε∞ is 2.33 and ε₀ is 6.21, and 1/ε∞ − 1/ε₀, as a mean over directions, is 0.268. The longitudinal polar modes that screen most lie between 17 and 145 meV. One mean stands for them only roughly.", "Electrons, at Γ: the conductivity mass is 0.52, and α uses ⟨√m⟩² = 0.52. Summed over the polar modes, α is 3.65, and with a mean phonon of 45 meV the length √(ħ/2mω) is 12.8 Å. The polaron is bound by 172 meV, and its mass is 1.2.", "Holes, at a point near k = (0.33, 0, 0): the conductivity mass is 12, and α uses ⟨√m⟩² = 8.9. Summed over the polar modes, α is 15.13, and with a mean phonon of 45 meV the length √(ħ/2mω) is 3.1 Å. The polaron is bound by 1210 meV, and its mass is 11000. With the band's anisotropy, the coupling adds to the polaron's mass, to first order, as α = 16.72 would in a round band. The polaron's binding and mass count as no value, since so strongly coupled a carrier may well trap itself and hop, which a large polaron's model doesn't describe. Many carriers would lie further from the edge than the band was followed, so the conductivity mass and the polaron's mass are rough. At Γ the valence bands are within 0.03 eV of this edge, so these carriers' values are rough.", "Each band within 0.12 eV of an edge is calculated out to 0.4 Å⁻¹ from it, and interpolated smoothly between the calculated directions. The conductivity mass is from the carriers' mean squared speed in those bands, by Boltzmann's weights. Their kT is set to two fifths of the phonons' energy, so that a parabolic band's current would be carried at that energy.", "For the coupling and the range of masses, a band is taken as a parabola in each direction, which understates α and the polaron's mass where it flattens further out. Where it doesn't reach the phonons' energy, the parabola is fitted where it comes nearest to that, and is rough. In the coupling, a split-off band counts by its Boltzmann factor at 300 K, or is left out if it's over 0.04 eV away and flat in some direction. A polaron's mass is the conductivity mass times the factor that Feynman's whole solution gives for the ellipsoid that best fits its band."]}, "run_times": {"this_property": ["r²SCAN DFPT Γ-point phonons, permittivity and Born charges with their ground state (26 atoms, 24 k-points, further k-points of its own for the field's response): 2.3 min on 16 vCPUs (Intel Xeon).", "r²SCAN single point with band energies, 2 runs (26 atoms, 24 k-points): 21 s (bands at 56 k-points) and 45 s (bands at 99 k-points) on 16 vCPUs (Intel Xeon).", "r²SCAN single point with band energies (26 atoms, 24 k-points, bands at 1 k-point): 10 s on 4 vCPUs (AMD EPYC).", "Together these used 55 vCPU-minutes."]}}